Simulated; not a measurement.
{"formula": "CsHF2", "space_group": "I4/mcm", "property": "effective masses", "method": {"name": "r²SCAN without spin–orbit coupling or phonons, as the bare bands' conductivity masses, averaged over each edge's carriers at 300 K", "program": "The DFT code and BoltzTraP2 26.3.1", "known_error": "We have no test on bands as narrow as its holes', whose masses depend strongly on the functional, and whose real carriers often hop as small polarons, while in our tests the electrons' masses of 12 semiconductors were 8% off HSE06's."}, "notes": ["A carrier's mass is the harmonic mean over directions.", "The distance to the next band is the least at one k-point, among the states within 0.1 eV of the edge.", "A density-of-states mass gives the effective density of states at 300 K, and can lie under the conductivity mass where a band isn't parabolic.", "The remaining notes are on the crystal's structure and ground state.", "The gap of a halide in r²SCAN is typically 25 to 35% too narrow, by our tests."], "values": {"electron_mass_mₑ": 0.53, "electron_masses_by_direction_mₑ": {"in the ab plane": 0.47, "along c": 0.69}, "electron_density_of_states_mass_mₑ": 0.53, "effective_density_of_conduction_states_at_300_K_per_cm3": 9.6e+18, "conduction_bottom_at": "Γ", "distance_to_the_next_conduction_band_eV": 1.33, "hole_mass_mₑ": 5.2, "hole_masses_by_direction_mₑ": {"in the ab plane": 5.1, "along c": 5.4}, "hole_density_of_states_mass_mₑ": 4.6, "effective_density_of_valence_states_at_300_K_per_cm3": 2.5e+20, "valence_top_at": "Γ", "distance_to_the_next_valence_band_eV": 0.02}, "structure": {"cell": {"a": 6.116, "c": 7.815}, "sites": [["Cs", "4a", 0, 0, 0.25], ["H", "4d", 0, 0.5, 0], ["F", "8h", 0.1316, 0.6316, 0]], "relaxed_in": "r²SCAN", "starting_structure": "a calculated one from the Materials Project"}, "ground_state": {"method": "r²SCAN", "program": "dft", "energy_above_hull_meV_per_atom": 0, "magnetic_order": "none"}, "run_times": {"this_property": ["r²SCAN single point with band energies, 4 runs (8 atoms, 75 k-points): from 5 s (bands at 19 k-points) to 12 s (bands at 164 k-points) on 4 vCPUs, summing to 31 s.", "r²SCAN single point with band energies, 2 runs (8 atoms, 75 k-points, bands at 320 k-points): 6 to 8 s each on 16 vCPUs (AMD EPYC).", "BoltzTraP2, band interpolation and Boltzmann transport (8 atoms, 7 bands, 280 irreducible k-points): 14 s on 4 vCPUs (AMD EPYC).", "Together these used 6.7 vCPU-minutes."]}}